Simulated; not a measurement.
{"title": "Dissociative adsorption, on bare Cu₂O(111): TiCl₄ dissociates at its bond to Cl", "sort": "dissociative adsorption", "process": "Steps of this sort occur in chemical vapour and atomic layer deposition. These molecules and this surface are one of many combinations that were calculated for comparison, and need not be a working process.", "equation": "TiCl₄ → TiCl₃* + Cl*", "notation": "A star marks what is bound to the surface.", "surface": "bare Cu₂O(111)", "molecules": ["TiCl₄, titanium tetrachloride"], "series": [{"series": "on several surfaces: TiCl₄ dissociates at its bond to Cl", "what_changes": "the surface", "here": "bare Cu₂O(111)"}, {"series": "on bare Cu₂O(111): MCl₄ dissociates at its bond to Cl", "what_changes": "the central atom M", "here": "Ti"}, {"series": "on bare Cu₂O(111): TiL₄ dissociates at its bond to L", "what_changes": "the ligand L", "here": "Cl"}], "method": {"slab": "The slab was cut from the bulk crystal, with 4 trilayers, of which the lowest 2 are held. Its back is bare and relaxed. The cell has r²SCAN+rVV10's own lattice constants. This is the stoichiometric face, whose singly bonded Cu have sunk sideways, 1.6 Å from their sites, and move easily. A face without them may be more stable, and wasn't tried. For this record DFT relaxed all but the 48 held atoms of the slab's 96 (Cu₆₄O₃₂), in a periodic cell of 11.96 by 11.96 Å at 120° (1.24 nm²) that is 25 Å high. Any DFT that went into making the slab beforehand, as for its lattice constants, was done in our DFT code, another plane-wave PAW code.", "dft": "Plane-wave PAW DFT in VASP 6.6.1, with a cutoff of 500 eV, the Γ point alone, Gaussian smearing of 0.01 eV and a dipole correction. Each gas is one molecule in a box, at the same cutoff. The PAW datasets are VASP's Cl_h, Cu_GW, O_GW_new and Ti_sv_GW, whose projectors are applied in real space on slabs. Structures were converged on r²SCAN+rVV10's own forces, to 0.03 eV/Å unless a doubt says otherwise, by our optimiser, in which a learned potential only chooses the next point. Each energy is then a single point from a fresh start, with its total moment held at a whole number. Where a closed shell on a slab had orbitals that polarise easily, or a narrow gap, a start with opposed moments was tried too, and a triplet if that won, if the gap was narrow or, in r²SCAN+rVV10, if one atom had filled and empty levels close together. A molecule with a small gap was tried at other total moments. Other methods began from r²SCAN+rVV10's moments, and on a slab kept an open shell's total. The lowest state is given, and that search can miss a lower one. The values in HSE06-D3(BJ), rev-vdW-DF2 and RPBE are such single points on r²SCAN+rVV10's structures, and not those methods' own minima or saddles. RPBE has no dispersion term, so can put a state that dispersion binds, as it does a large adsorbed molecule, far too high. Short launches in RPBE start each run, seed its spins, and print the charges of r²SCAN+rVV10's orbitals, which they then hold still. Their energies and forces, of which VASP can warn, aren't used.", "search": "Paths were searched with the potential PET-MAD (PET-MAD-S 1.6, learned from r²SCAN without spin), with D3(BJ) added. From 16 choices of reacting atoms it relaxed 214 poses with the bonds half made, tried to climb from 28 of them to saddles, and drove the bonds from 20 other starts, and found 20 paths, repeats included. The choices were of these sorts: with the molecule's Ti brought to an O atom bonded to three Cu, and its Cl to a Cu atom bonded to three Cu and one O; with the molecule's Ti brought to an O atom bonded to four Cu, and its Cl to a Cu atom bonded to three Cu and one O. A second learned potential made 135 further searches for saddles and relaxed 200 poses of the adsorbed gas. 4 of the lowest paths were then tried in DFT. The record gives one that runs downhill from the gas if there is one, and otherwise the lowest, preferring those without side reactions. Each saddle has a negative curvature in DFT, and was followed down on both sides. A lower path, or another reaction altogether, may exist. Any barrier between the gas and the path's start wasn't searched for in DFT.", "zero_point_terms": "They are harmonic, from the vibrations of 12 atoms at and around the reacting bonds, with all the others held. Each is for r²SCAN+rVV10's own states, and needn't suit a method whose value is between others. DFT's are from central differences of 0.03 Å, which soften the turning of an X–H, so that a free H₂'s or HF's reads up to about 200i cm⁻¹. "}, "known_errors": ["This sort of step missed our check against measurements. Against 2 measured activation energies of water's and methanol's sticking on Si(001), with zero-point terms added, r²SCAN+rVV10 was off by 0.45 eV on average (123% of their mean size), and too low in each. On the same structures the error was 0.27 eV (74%) in HSE06-D3(BJ), 0.33 eV (92%) in rev-vdW-DF2, 0.15 eV (40%) in RPBE. An apparent activation energy of sticking is only a rough measure of the saddle's energy from the gas. No precursor was checked. These checks, and any counts of repeated searches, are from calculations in our DFT code, another code. On our DFT code's structures for 81 cases, VASP's barriers and energies differed from that code's by a mean 0.016 eV in r²SCAN+rVV10 (1.4% of their mean size), by 0.009 eV or less in HSE06-D3(BJ) and RPBE (under 1%), and by 0.031 eV in rev-vdW-DF2 (3%). In the 38 quickest of 64 cases that were repeated whole, r²SCAN+rVV10's values differed by a median 0.013 eV (1%). But three of those searches ended with another path or site, and had values up to fourfold, or 1.5 eV, apart.", "In 97 random steps of this kind, searched with one potential, a second search with twice the tries found a path more than 0.1 eV lower, or one with no barrier, in 16, where barriers averaged 0.9 eV. Three slower ones hadn't ended, and neither search can find a mechanism that wasn't among its routes.", "In our DFT code, a finer k-mesh moved barriers and reaction energies by under 0.01 eV on average (under 1%), and by 0.17 eV at most.", "Energies are electronic ones, extrapolated to no smearing, with no zero-point, thermal or entropy terms and no spin–orbit coupling. They hold for this slab and coverage, and the slab's size wasn't varied for this case."], "reacting_bonds": {"site_and_mechanism": "with the molecule's Ti brought to an O atom bonded to three Cu, and its Cl to a Cu atom bonded to three Cu and one O", "bonds_to_form": ["Ti97–O95", "Cl99–Cu78"], "bonds_to_break": ["Ti97–Cl99"]}, "outcome": "One saddle was found on the path.", "values": [{"quantity": "barrier", "definition": "The energy of the saddle less that of the path's start.", "eV": {"r²SCAN+rVV10": 0.33, "HSE06-D3(BJ)": 0.48, "rev-vdW-DF2": 0.38, "RPBE": 0.35}, "agreement": "The slab's 3 methods with dispersion span 0.15 eV, or 45% of r²SCAN+rVV10's value.", "zero_point_term_to_add_eV": {"r²SCAN+rVV10": -0.02}}, {"quantity": "saddle's energy from the gas", "definition": "The energy of the saddle less that of the reactants apart. It's negative where the saddle lies below the gas's level.", "eV": {"r²SCAN+rVV10": -2.66, "HSE06-D3(BJ)": -2.92, "rev-vdW-DF2": -2.24, "RPBE": -0.86}, "agreement": "The slab's 3 methods with dispersion agree on the sign, and span 0.68 eV, or 26% of r²SCAN+rVV10's value. RPBE, without dispersion, has the same sign as r²SCAN+rVV10.", "zero_point_term_to_add_eV": {"r²SCAN+rVV10": -0.01}}, {"quantity": "reverse barrier", "definition": "The energy of the saddle less that of the path's end.", "eV": {"r²SCAN+rVV10": 0.07, "HSE06-D3(BJ)": 0.04, "rev-vdW-DF2": 0.04, "RPBE": 0.03}, "agreement": "The slab's 3 methods with dispersion span 0.03 eV.", "zero_point_term_to_add_eV": {"r²SCAN+rVV10": 0.0}}, {"quantity": "adsorption energy", "definition": "The energy of the path's start less that of the reactants apart. It's negative where the gas binds. The value includes a change of the surface's own, in which Cu57–Cu78, Cu60–Cu79, Cu78–Cu82, Cu78–Cu90, Cu79–Cu88 and Cu79–Cu91 parted. Places near the reacting sites were searched, and DFT also began from the lowest pose of a separate search over the whole face.", "eV": {"r²SCAN+rVV10": -2.99, "HSE06-D3(BJ)": -3.41, "rev-vdW-DF2": -2.61, "RPBE": -1.2}, "agreement": "The slab's 3 methods with dispersion agree on the sign, and span 0.80 eV, or 27% of r²SCAN+rVV10's value. RPBE, without dispersion, has the same sign as r²SCAN+rVV10.", "zero_point_term_to_add_eV": {"r²SCAN+rVV10": 0.01}}, {"quantity": "reaction energy", "definition": "The energy of the path's end less that of the reactants apart. It's negative where the step releases energy. The product is the minimum in which this path ends, and may not be the lowest.", "eV": {"r²SCAN+rVV10": -2.73, "HSE06-D3(BJ)": -2.96, "rev-vdW-DF2": -2.27, "RPBE": -0.89}, "agreement": "The slab's 3 methods with dispersion agree on the sign, and span 0.69 eV, or 25% of r²SCAN+rVV10's value. RPBE, without dispersion, has the same sign as r²SCAN+rVV10.", "zero_point_term_to_add_eV": {"r²SCAN+rVV10": -0.01}}, {"quantity": "reaction energy to the lowest product found", "definition": "The same equation's energy, to the lowest product of a separate search over sites and conformers, which a learned potential proposed and DFT relaxed. No path to that product was calculated. This case's series take this value. Its route or site, before it relaxed: with the molecule's Ti brought to an O atom bonded to four Cu, and its Cl to a Cu atom bonded to three Cu and one O. In it O74 is bonded to Ti97, Cu88, Cu90 and Cu82; Cu80 is bonded to O72, Cl99, Cu88 and Cu90; Ti97 is bonded to O74, O94, Cl98, Cl101 and Cl100; Cl99 is bonded to Cu80. The surface has also rebuilt (Cu56–Cu92, Cu66–Cu82, Cu77–Cu85, Cu77–Cu91, Cu82–Cu88 and Cu88–Cu90 formed, and Cu57–Cu78, Cu58–Cu77, Cu60–Cu79, Cu77–Cu86, Cu77–Cu89, Cu78–Cu82, Cu78–Cu85, Cu78–Cu90 and 1 more parted), which the value includes.", "eV": {"r²SCAN+rVV10": -3.4, "HSE06-D3(BJ)": -3.32, "rev-vdW-DF2": -2.88, "RPBE": -1.44}, "agreement": "The slab's 3 methods with dispersion agree on the sign, and span 0.52 eV, or 15% of r²SCAN+rVV10's value. RPBE, without dispersion, has the same sign as r²SCAN+rVV10."}], "rate_constants": {"about": "log₁₀ of rates in s⁻¹ over one saddle at one site, by harmonic transition-state theory. Each takes its method's energies, and r²SCAN+rVV10's quantum vibrations of the atoms that the zero-point terms cover, with those under 50 cm⁻¹ raised to that. The spread is that of the methods with dispersion. It isn't the whole error, since tunnelling, other paths, anharmonic motion and the other atoms' entropy are left out. None is given where a barrier is too low for the theory, or from a molecule that the method binds by under 3kT. They haven't been checked against measurements, and aren't rates of growth or etching.", "tables": [{"of": "From the path's start over the saddle. The molecule can desorb instead, so this doesn't rank gases by how readily they react.", "rates": [{"celsius": 100, "log10_per_second": {"r²SCAN+rVV10": 8.8, "HSE06-D3(BJ)": 6.8, "rev-vdW-DF2": 8.2, "RPBE": 8.6}, "spread_in_decades": 2.0}, {"celsius": 200, "log10_per_second": {"r²SCAN+rVV10": 9.7, "HSE06-D3(BJ)": 8.2, "rev-vdW-DF2": 9.3, "RPBE": 9.6}, "spread_in_decades": 1.5}, {"celsius": 300, "log10_per_second": {"r²SCAN+rVV10": 10.4, "HSE06-D3(BJ)": 9.1, "rev-vdW-DF2": 10.0, "RPBE": 10.2}, "spread_in_decades": 1.3}, {"celsius": 400, "log10_per_second": {"r²SCAN+rVV10": 10.8, "HSE06-D3(BJ)": 9.7, "rev-vdW-DF2": 10.5, "RPBE": 10.7}, "spread_in_decades": 1.1}]}, {"of": "Backwards from the path's end over the saddle.", "rates": [{"celsius": 100, "log10_per_second": {"r²SCAN+rVV10": 11.1, "HSE06-D3(BJ)": 11.6, "rev-vdW-DF2": 11.6, "RPBE": 11.6}, "spread_in_decades": 0.5}, {"celsius": 200, "log10_per_second": {"r²SCAN+rVV10": 11.3, "HSE06-D3(BJ)": 11.7, "rev-vdW-DF2": 11.7, "RPBE": 11.7}, "spread_in_decades": 0.4}, {"celsius": 300, "log10_per_second": {"r²SCAN+rVV10": 11.5, "HSE06-D3(BJ)": 11.7, "rev-vdW-DF2": 11.8, "RPBE": 11.8}, "spread_in_decades": 0.3}, {"celsius": 400, "log10_per_second": {"r²SCAN+rVV10": 11.5, "HSE06-D3(BJ)": 11.8, "rev-vdW-DF2": 11.8, "RPBE": 11.8}, "spread_in_decades": 0.3}]}]}, "notes": ["This or another case's search met a form of the surface 0.11 eV below the one that it began from, and energies count from the lower. A state that doesn't share that form may be too high by about as much.", "HSE06-D3(BJ)'s values, and any that build on them, are less sure for the saddle, where r²SCAN+rVV10's gap is under 0.3 eV, since exact exchange on so few k-points can open a false gap.", "HSE06-D3(BJ)'s exact exchange is on VASP's coarser grid (PRECFOCK = Fast). "], "states": {"about": "All of these are r²SCAN+rVV10's, unless a key names another method. An atom's number is its place in the cell, and a bonded neighbour is any atom within about 1.3 times the sum of the covalent radii, which at a saddle can be a mere contact. Energies count from the surface before the step, with any arriving gas far away. An imaginary wavenumber is from DFT's curvature along a direction that the optimiser's model gave, so its size is roughly a lower limit. A slab's gap and edges are those of the whole thin slab at its k-points, surface states and underside included, so they aren't the material's own. Where a molecule has no bound empty level, its LUMO is a state of its box. The dipole is the whole cell's, and is positive where its positive end is on top. Bader's charges are from VASP's smooth valence density, in basins that critic2 found, and in tests lay up to 0.23 e from those of our DFT code (about 6% of Si's, and 10% of H's). ", "in_order": [{"state": "the surface before the step", "is": "a minimum", "bonded_neighbours_Å": {"Cu78": "O70 1.90, Cu90 2.41, Cu82 2.44, Cu57 2.49, Cu85 2.53", "O95": "Cu87 1.80, Cu83 1.80, Cu92 1.81"}, "bader_charges_e": {"Cu78": 0.33, "O95": -1.03}, "gap_eV": {"r²SCAN+rVV10": 0.86, "HSE06-D3(BJ)": 2.03}, "band_edges_from_the_vacuum_eV": {"r²SCAN+rVV10": {"highest_filled": -5.06, "lowest_empty": -4.2}, "HSE06-D3(BJ)": {"highest_filled": -5.67, "lowest_empty": -3.65}}, "dipole_e_Å": 0.13}, {"state": "the arriving gas", "is": "a molecule of TiCl₄", "lengths_Å": {"Ti97–Cl99": 2.17}, "bonded_neighbours_Å": {"Ti97": "Cl101 2.17, Cl100 2.17, Cl98 2.17, Cl99 2.17", "Cl99": "Ti97 2.17"}, "bader_charges_e": {"Ti97": 2.01, "Cl99": -0.5}, "homo_lumo_gap_eV": {"r²SCAN+rVV10": 4.08, "HSE06-D3(BJ)": 5.12}}, {"state": "the path's start", "is": "a minimum", "energy_eV": -2.99, "lengths_Å": {"Ti97–O95": 1.9, "Cl99–Cu78": 2.17, "Ti97–Cl99": 2.4}, "bonded_neighbours_Å": {"Cu78": "O70 1.87, Cl99 2.17, Cu83 2.70, Cu92 2.72, Cu85 2.78", "O95": "Cu83 1.86, Cu92 1.87, Cu87 1.87, Ti97 1.90", "Ti97": "O95 1.90, Cl98 2.23, Cl100 2.38, Cl101 2.39, Cl99 2.40", "Cl99": "Cu78 2.17, Ti97 2.40"}, "bader_charges_e": {"Cu78": 0.53, "O95": -1.15, "Ti97": 2.01, "Cl99": -0.56, "sum over the atoms from the gas": -0.21}, "gap_eV": {"r²SCAN+rVV10": 0.49, "HSE06-D3(BJ)": 1.08}, "dipole_e_Å": -0.2, "other_bonds_since_the_reactants": "Cu78–Cu83, Cu78–Cu92, Cu79–Cu82, Cu79–Cl101 and Cu80–Cl100 formed, and Cu57–Cu78, Cu60–Cu79, Cu78–Cu82, Cu78–Cu90, Cu79–Cu88 and Cu79–Cu91 parted"}, {"state": "the saddle", "is": "a saddle", "energy_eV": -2.66, "lengths_Å": {"Ti97–O95": 1.8, "Cl99–Cu78": 2.11, "Ti97–Cl99": 3.32}, "angles_deg": {"Cl99–Ti97–O95": 67, "Ti97–Cl99–Cu78": 112}, "bonded_neighbours_Å": {"Cu78": "O70 1.85, Cl99 2.11, Cu92 2.66, Cu83 2.70, Cu63 2.81", "O95": "Ti97 1.80, Cu83 1.87, Cu92 1.90, Cu87 1.95", "Ti97": "O95 1.80, Cl98 2.19, Cl101 2.32, Cl100 2.32", "Cl99": "Cu78 2.11"}, "bader_charges_e": {"Cu78": 0.51, "O95": -1.12, "Ti97": 1.98, "Cl99": -0.58, "sum over the atoms from the gas": -0.24}, "gap_eV": {"r²SCAN+rVV10": 0.25, "HSE06-D3(BJ)": 0.85}, "dipole_e_Å": -0.12, "other_bonds_since_the_reactants": "Cu59–Cu87, Cu78–Cu83, Cu78–Cu92, Cu79–Cu82, Cu79–Cu89, Cu79–Cl101 and Cu80–Cl100 formed, and Cu57–Cu78, Cu60–Cu79, Cu78–Cu82, Cu78–Cu85, Cu78–Cu90, Cu79–Cu83, Cu79–Cu88 and Cu79–Cu91 parted"}, {"state": "the path's end", "is": "a minimum", "energy_eV": -2.73, "lengths_Å": {"Ti97–O95": 1.76, "Cl99–Cu78": 2.08, "Ti97–Cl99": 4.0}, "bonded_neighbours_Å": {"Cu78": "O70 1.84, Cl99 2.08, Cu83 2.64, Cu92 2.69, Cu63 2.78", "O95": "Ti97 1.76, Cu92 1.91, Cu83 1.95, Cu87 1.99", "Ti97": "O95 1.76, Cl98 2.18, Cl101 2.29, Cl100 2.32", "Cl99": "Cu78 2.08"}, "bader_charges_e": {"Cu78": 0.5, "O95": -1.1, "Ti97": 1.98, "Cl99": -0.56, "sum over the atoms from the gas": -0.21}, "gap_eV": {"r²SCAN+rVV10": 0.44, "HSE06-D3(BJ)": 1.08}, "dipole_e_Å": -0.05, "other_bonds_since_the_reactants": "Cu59–Cu87, Cu78–Cu83, Cu78–Cu92, Cu79–Cu82, Cu79–Cu89, Cu79–Cl101 and Cu80–Cl100 formed, and Cu57–Cu78, Cu60–Cu79, Cu78–Cu82, Cu78–Cu90, Cu79–Cu83, Cu79–Cu88 and Cu79–Cu91 parted"}]}, "structures": {"about": "Positions in Å of the reacting groups and the atoms that hold them, with the vacuum along +z. The slab is periodic in its plane, so two bonded atoms may be printed a cell apart. The minima and saddles are r²SCAN+rVV10's.", "the path's start": "Cu63 7.25 4.64 11.45; O70 8.70 5.53 12.22; Cu78 8.44 5.06 14.01; Cu79 5.54 0.36 13.96; Cu80 3.04 5.10 13.98; Cu83 7.33 2.64 13.56; Cu85 10.37 3.07 13.82; Cu87 4.15 2.68 13.56; Cu92 5.76 5.19 13.56; O95 5.75 3.42 14.17; Ti97 5.69 3.44 16.06; Cl98 5.73 3.42 18.29; Cl99 7.77 4.63 16.04; Cl100 3.66 4.67 16.02; Cl101 5.60 1.06 16.01", "the saddle": "Cu63 7.24 4.60 11.46; O70 8.72 5.54 12.07; Cu78 8.42 5.36 13.89; Cu79 4.99 0.21 13.97; Cu80 2.93 5.00 14.00; Cu83 7.44 2.85 13.63; Cu85 10.43 3.07 13.80; Cu87 4.20 2.76 13.41; Cu92 5.79 5.03 13.73; O95 5.79 3.25 14.42; Ti97 5.10 3.17 16.08; Cl98 6.04 3.24 18.06; Cl99 7.69 5.23 15.87; Cl100 3.25 4.58 16.12; Cl101 4.67 0.90 16.03", "the path's end": "Cu63 7.21 4.59 11.45; O70 8.70 5.55 11.97; Cu78 8.51 5.33 13.79; Cu79 5.00 0.18 13.96; Cu80 2.80 4.94 13.98; Cu83 7.32 2.98 13.57; Cu85 10.29 2.98 13.75; Cu87 4.27 2.81 13.37; Cu92 5.84 4.99 13.85; O95 5.73 3.26 14.65; Ti97 4.79 2.92 16.10; Cl98 5.85 3.38 17.95; Cl99 8.03 5.25 15.82; Cl100 2.96 4.35 16.08; Cl101 4.64 0.63 16.08"}, "run_times": ["search for the step's paths with the learned potential PET-MAD and D3(BJ) (101 atoms): 3,836 s on 16 vCPUs (AMD EPYC).", "first guesses at the step's saddles with the learned potential PET-MAD and D3(BJ) (101 atoms): 401 s on 16 vCPUs (AMD EPYC).", "searches for saddles and their ends with a learned potential, and not DFT, 3 runs (101 atoms): 10 to 159 s each on one shared H100.", "turning groups about their bonds, with no energies: 3 s on 4 vCPUs (AMD EPYC).", "relaxations with a learned potential, and not DFT, 2 runs (101 atoms): 35 to 50 s each on one shared H100.", "checks of the proposed structures with the learned potential PET-MAD and D3(BJ), 2 runs (101 atoms): 22 to 926 s each on 8 vCPUs (AMD EPYC).", "r²SCAN+rVV10 relaxation in VASP, with the learned potential PET-MAD choosing the steps (96 atoms): 1,267 s on 16 vCPUs (AMD EPYC).", "r²SCAN+rVV10 single point in VASP, after a rough start in RPBE, 17 runs (96 to 101 atoms): 2,261 to 8,088 s each on 32 vCPUs (AMD EPYC, Intel Xeon).", "r²SCAN+rVV10 relaxation of a molecule in VASP, with the learned potential PET-MAD choosing the steps (5 atoms): 191 s on 8 vCPUs (AMD EPYC).", "r²SCAN+rVV10 single point of a molecule in VASP, after a rough start in RPBE (5 atoms): 210 s on 8 vCPUs (AMD EPYC).", "r²SCAN+rVV10 search for saddles and their ends in VASP, with the learned potential PET-MAD choosing the steps (101 atoms): 20,230 s on 32 vCPUs (AMD EPYC).", "r²SCAN+rVV10 relaxation in VASP, with the learned potential PET-MAD choosing the steps, 13 runs (96 to 101 atoms): 455 to 4,552 s each on 32 vCPUs (AMD EPYC, Intel Xeon).", "search for the lowest product with the learned potential PET-MAD and D3(BJ) (101 atoms): 287 s on 16 vCPUs (Intel Xeon).", "rev-vdW-DF2 single point in VASP, after a rough start in RPBE, 5 runs (96 to 101 atoms): 1,001 to 8,697 s each on 16 vCPUs (AMD EPYC, Intel Xeon).", "RPBE single point in VASP, after a rough start in RPBE, 5 runs (96 to 101 atoms): 697 to 5,118 s each on 16 vCPUs (AMD EPYC).", "HSE06-D3(BJ) single point in VASP, after a rough start in RPBE, 5 runs (96 to 101 atoms): 4,677 to 21,778 s each on 32 vCPUs (AMD EPYC).", "rev-vdW-DF2 single point of a molecule in VASP, after a rough start in RPBE (5 atoms): 841 s on 8 vCPUs (AMD EPYC).", "RPBE single point of a molecule in VASP, after a rough start in RPBE (5 atoms): 155 s on 8 vCPUs (AMD EPYC).", "HSE06-D3(BJ) single point of a molecule in VASP, after a rough start in RPBE (5 atoms): 67 s on 8 vCPUs (AMD EPYC).", "r²SCAN+rVV10 force constants by finite differences in VASP, 4 runs (96 to 101 atoms): 4,081 to 10,779 s each on 32 vCPUs (AMD EPYC, Intel Xeon).", "r²SCAN+rVV10 force constants by finite differences in VASP (5 atoms): 1,065 s on 8 vCPUs (Intel Xeon)."]}